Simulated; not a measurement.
{"formula": "Zn4P6N12S", "space_group": "I-43m", "property": "point defect", "of": {"defect": "Nd on Zn's site"}, "method": {"name": "r²SCAN supercell at one k-point, searched from several starting structures in PBEsol, corrected for its size, and set against HSE06's band edges, with the 4f electrons of Nd held in the core, as many as Nd³⁺ has", "program": "VASP 6.6.1, with our DFT code for the band edges and the permittivity, and pydefect 0.10.1 for the correction", "known_error": "This sort of defect wasn't checked systematically, but donors' levels deeper than 0.1 eV were 0.4 eV from measured ones on average, and anion vacancies' 0.6 eV; any level at which the 4f shell of Nd gains or loses an electron is missing, and so is any charge that needs one; formation energies were 0.5 eV off for Schottky and Frenkel pairs, nearly all in halides, and a like calculation of neutral oxygen vacancies was 0.8 eV off."}, "notes": ["The 4f electrons of Nd are held in the core, so any band edge, level or trapping that they would bring is left out.", "The remaining notes are on the crystal's structure and ground state.", "The gap in r²SCAN is typically 20 to 30% too narrow, by our tests."], "caution": "Some of these results are doubtful; see the notes after them.", "structure": {"cell": {"a": 8.176}, "sites": [["Zn", "8c", 0.1658, 0.1658, 0.1658], ["P", "12d", 0.25, 0.5, 0], ["N", "24g", 0.1401, 0.1401, 0.41], ["S", "2a", 0, 0, 0]], "relaxed_in": "r²SCAN", "starting_structure": "a calculated one from the Materials Project"}, "values": {"host_band_gap_eV": 5.83, "stable_charges": [1, 0, -1, -2, -3], "transition_levels": [{"charges": "+1/0", "above_valence_band_eV": 4.63, "below_conduction_band_eV": 1.2}, {"charges": "0/-1", "above_valence_band_eV": 5.12, "below_conduction_band_eV": 0.71}, {"charges": "-1/-2", "above_valence_band_eV": 5.38, "below_conduction_band_eV": 0.45}, {"charges": "-2/-3", "above_valence_band_eV": 5.52, "below_conduction_band_eV": 0.31}], "formation_energy_with_fermi_level_at_valence_band_top_eV": {"+1": -1.56, "0": 3.06, "-1": 8.19, "-2": 13.56, "-3": 19.08}, "formation_energy_with_fermi_level_in_mid_gap_eV": 1.35, "growth_for_these_energies": {"chemical_potentials_from_elements_at_0_K_eV": {"Nd": -3.98, "Zn": -0.63}, "in_equilibrium_with": ["solid ZnS from the Materials Project", "solid Nd₂S₃ from the Materials Project", "solid ZnP₂ from the Materials Project", "solid Nd₂P₃N₇ (structure by analogy)"]}, "unpaired_electrons_outside_4f_shells": {"+1": 0, "0": 1, "-1": 2, "-2": 1, "-3": 0}, "capture_of_a_carrier": {"charge_before": 0, "captures": "hole", "zero_phonon_line_eV": 4.63, "relaxation_energy_eV": 1.01, "mean_phonon_energy_meV": 50, "huang_rhys_factor": 20.0, "classical_barrier_to_nonradiative_capture_eV": 3.25, "emission_peak_if_radiative_eV": 3.62, "emission_width_at_300_K_eV": 0.61}}, "ground_state": {"method": "r²SCAN", "program": "our DFT code", "energy_above_hull_meV_per_atom": 0, "magnetic_order": "none"}, "notes_on_the_results": {"notes": ["Charges from +1 to −3 were calculated, in a supercell of 92 atoms whose images lie 11.6 Å apart. There, at one mean-value k-point, away from Γ, VASP relaxed 21 defect structures with PBEsol, and then, with r²SCAN, the best at each charge that the defect held. A relaxation stops, often at its first step in the second functional, once it is predicted to gain under 4 meV more in the first or 8 meV in the second, and that gain is counted. One that runs out of steps may have up to 50 meV left. The size correction (after Kumagai and Oba) uses a static permittivity of 8.1.", "Aligned by the mean electrostatic potential, HSE06's valence-band top lies 0.68 eV below r²SCAN's, and its conduction-band bottom 0.34 eV above r²SCAN's, whose gap is 4.81 eV with the supercell's settings. Unless it is said below, a deep level stays put while those edges move, so its depth changes by that edge's shift.", "At a charge of +1, it has 3 N at 2.31 Å and 1 S at 2.71 Å, where Zn had 3 N at 2.02 Å and 1 S at 2.35 Å, and lies 0.3 Å off the site, and one S atom has moved 0.7 Å away from the defect's site. At a charge of 0, with one unpaired electron and 70% of the atoms' spin on one Nd and one Zn, it has 3 N at 2.38 to 2.42 Å and 1 S at 2.73 Å, where Zn had 3 N at 2.02 Å and 1 S at 2.35 Å, and lies 0.6 Å off the site, and one S atom has moved 1.0 Å away from the defect's site. At a charge of −1, with two unpaired electrons and 49% of the atoms' spin on one Nd, it has 3 N at 2.48 to 2.54 Å and 1 S at 2.70 Å, where Zn had 3 N at 2.02 Å and 1 S at 2.35 Å, and lies 0.8 Å off the site, and one S atom has moved 1.1 Å away from the defect's site. At a charge of −2, with one unpaired electron and 61% of the atoms' spin on one Nd and one Zn, it has 4 N at 2.38 to 2.89 Å, 1 S at 2.62 Å and 1 Zn at 2.89 Å, where Zn had 4 N at 2.02 to 3.07 Å and 1 S at 2.35 Å, and lies 0.7 Å off the site, and one S atom has moved 1.6 Å off its site. At a charge of −3, it has 3 N at 2.38 to 2.48 Å, 1 S at 2.66 Å and 2 Zn at 2.88 Å, where Zn had 3 N at 2.02 Å and 1 S at 2.35 Å, and lies 0.6 Å off the site, and one S atom has moved 1.7 Å off its site.", "By these energies the crystal can't form from N₂ at 1000 K and 1 bar (−1.03 eV for N), so the growth that needs the least of that gas is taken, whether or not it is the best.", "At a charge of 0 the defect can capture a hole from the valence-band top, which frees 4.63 eV. The atoms then move, by 4.1 amu^½ Å in mass-weighted distance, and give 1.01 eV to phonons, so the emission peaks at 3.62 eV. Of that relaxation, 0.22 eV is the correction for the cell's size, mostly for the ions' polarisation beyond it. The motion and its forces are only those within the cell. By the forces that set off that motion, the phonons' mean energy is 50 meV, and so the Huang–Rhys factor is 20. That makes the band 0.53 eV wide at half its height in the cold, and 0.61 eV at 300 K. The two states' parabolas cross 3.3 eV up, which is the classical barrier to capture without light. Any error in HSE06's gap passes into these energies. Stiff modes rule the phonons' mean energy, so the Huang–Rhys factor is a lower bound. This isn't the light of a transition within Nd's own d or f shells, which wasn't calculated. The hole is taken from its band's edge, though by this method it first traps itself in this crystal, by perhaps 0.22 eV, which would lower the zero-phonon line by as much. In our tests in GaN, this method's emission peaks were 0.15 to 0.9 eV too low.", "With the Fermi level less than 1.56 eV above the valence-band top its energy is below zero, so it would form until it had pushed the Fermi level back.", "The level (−2/−3) lies inside r²SCAN's own conduction band, and would leave the gap if it moved with that edge to HSE06's. The charge −2 is stable by only 0.07 eV, which is within this method's error, so it may not be stable at all. Each charge's spin was chosen at a k-point that splits degenerate levels, and in PBEsol unless another came close there, so a higher one may be the true one. Only the nearest neighbours are listed, so longer bonds may be left out. HSE06 often makes so wide a gap too narrow, by a few tenths of an eV or, in the widest, by over 2 eV, so levels may lie further from one edge or both than is given, and one just inside the true gap may be missed. The edges' error also passes into the formation energies of charged states, and of those with a shallow or localised carrier."]}, "run_times": {"this_property": ["Our DFT code, r²SCAN single point (23 atoms, 32 k-points): 10 s on 4 vCPUs (AMD EPYC).", "Our DFT code, HSE06 single point with band energies (23 atoms, 3×3×3 k-mesh, bands at 4 k-points): 62 s on 16 vCPUs (AMD EPYC).", "Our DFT code, r²SCAN single point with band energies (23 atoms, 4×4×4 k-mesh, bands at 4 k-points): 13 s on 4 vCPUs (AMD EPYC).", "Our DFT code, r²SCAN DFPT Γ-point phonons, permittivity and Born charges with their ground state (23 atoms, 32 k-points, further k-points of its own for the field's response): 43 s on 16 vCPUs (AMD EPYC).", "pydefect, finite-size charge corrections, 28 runs: 2 to 3 s each on 4 vCPUs, summing to 57 s.", "Its runs, timed or not, include those on the perfect crystal, and any on an element, but not those behind its hull of competing phases."]}}